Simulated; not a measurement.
{"formula": "Ca3CoRhO6", "space_group": "C2/c", "property": "magnetic ground state among collinear orders", "method": {"name": "r²SCAN+U (U = 2.3 eV on Co)", "program": "dft", "known_error": "On oxides and halides with a U in our tests, it told rightly whether a magnet has a net moment or is an antiferromagnet in 158 of 184, missed measured ordered moments by 0.3 μB on average, and gave an order to 10 of 11 that really have none. Its competing phases and elements may have used any of our builds. Put on one zero, their energies agreed within 0.13 meV per atom in nine of ten, but about one magnetic run in fifty ended in another state."}, "notes": ["The moments are spins alone, and a site's is that within a sphere whose radius is about 0.4 of its atom's shortest bond. That holds only a third to three quarters of a 4d or 5d ion's spin.", "A label such as O1 counts that element's sites, in the structure's order."], "caution": "Some of these results are doubtful; see the notes after them.", "values": {"magnetic_order": "antiferromagnetic", "kind_of_order_is_decided_in_this_method": true, "net_moment_μB_per_formula_unit": 0.0, "site_moments_μB": {"Co": [2.66, -2.66], "Rh": [0.49, -0.49], "O1": [0.11, -0.11], "O2": [0.08, -0.08], "O3": [0.08, -0.08]}, "list_of_orders": [{"order": "the ground state's order (spins opposed in none of the Co–Rh pairs at 2.68 Å and all at 5.28 Å)", "energy_meV_per_magnetic_atom": -1.1}, {"order": "spins opposed in none of the Co–Rh pairs at 2.68 Å and half at 5.28 Å", "energy_meV_per_magnetic_atom": -1.0}, {"order": "spins opposed in none of the Co–Rh pairs at 2.68 Å and 1/4 at 5.28 Å", "energy_meV_per_magnetic_atom": -0.6}, {"order": "parallel spins", "energy_meV_per_magnetic_atom": 0}]}, "measured": ["Measured on Ca3CoRhO6 (R-3c): saturation moment per atom 0.3636 μB (in a saturating field, field-induced saturation magnetisation)."], "structure": {"cell": {"a": 8.868, "b": 9.148, "c": 6.443, "beta": 92.6}, "sites": [["Ca", "4e", 0, 0.1182, 0.25], ["Ca", "8f", 0.1812, 0.4345, 0.3879], ["Co", "4e", 0, 0.7602, 0.25], ["Rh", "4c", 0.25, 0.25, 0], ["O", "8f", 0.0602, 0.3538, 0.0512], ["O", "8f", 0.1229, 0.0784, 0.9117], ["O", "8f", 0.222, 0.3139, 0.7037]], "relaxed_in": "r²SCAN+U (U = 2.3 eV on Co)", "starting_structure": "a calculated one from the Materials Project"}, "ground_state": {"method": "r²SCAN+U", "program": "dft", "energy_above_hull_meV_per_atom": 20}, "notes_on_the_results": {"notes": ["By their coarse meshes of k-points, the list's energies can be several meV off.", "Spins are parallel out to 2.68 Å, and opposed in all of the Co–Rh pairs at 5.28 Å and in none of the Rh–Rh pairs at 5.36 Å. The spins form alternating (010) layers, 4.6 Å apart.", "This is the lowest state found from 20 collinear starts. The list's distances and energies, per Co or Rh atom, are from rougher runs with fewer k-points, on the structure relaxed from parallel spins. With the full k-points, and relaxed only where that promised a gain, this state lies 1.1 meV per Co or Rh atom below parallel spins. Relaxing this order promised next to no gain, so its structure is the one to which the parallel start relaxed. The list leaves out further states, from +19.7 up.", "The electrons with a U may settle in several states, and this is the lowest that a search found in this cell.", "The crystal has moments on Rh, which has no U, and in our tests on such compounds so narrow a gap in r²SCAN+U was typically a seventh of HSE06's.", "The ground state leaves out spin–orbit coupling, which is strong on Rh, and can change or remove the moments, and with them the order and any gap."]}}